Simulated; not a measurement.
{"series": "Ions by the loss of X from SbHX, in the gas", "what_changes": "the ligand X", "about": "These values are gathered from the members' own records, and the series may have further members that aren't given here. A pair of members is compared in the methods that have both. The methods disagree on it if two put it in opposite orders, each by more than any stated margin, and it's otherwise too close to tell if one is within that margin. Signs are counted likewise. A percentage is null where the mean size is within the margin. Agreement between methods doesn't show that they're right.", "quantities": [{"quantity": "the threshold at 0 K of dissociative attachment, with the electron on what is lost, in eV", "methods_and_checks": ["A threshold is the least energy that an electron has to bring for the parts at rest, with no barrier or resonance calculated, and a negative one means that the step gives out energy. Single points in PySCF, in a triple-zeta basis with diffuse functions (quadruple zeta for CCSD(T)), on ωB97X-D3(BJ) structures, with a shared spin–orbit shift and, unless the value is vertical, zero-point energy. A member may never have been made. Each ion has the lowest form that any start reached. Other isomers weren't searched for, and may lie lower. Thresholds of attachment aren't checked against measurements."], "members": [{"member": "e⁻ + SbH2 → SbH + H⁻ (X = H)", "ωB97M-V": 1.87, "PBE0-D3(BJ)": 1.98, "r²SCAN-D4": 1.92, "B2GP-PLYP-D3(BJ)": 2.03, "CCSD(T)": 1.85}, {"member": "e⁻ + SbHMe → SbH + CH3⁻ (X = Me)", "ωB97M-V": 2.18, "PBE0-D3(BJ)": 2.28, "r²SCAN-D4": 2.18, "B2GP-PLYP-D3(BJ)": 2.2, "CCSD(T)": 2.09}, {"member": "e⁻ + SbHF → SbH + F⁻ (X = F)", "ωB97M-V": 0.87, "PBE0-D3(BJ)": 0.88, "r²SCAN-D4": 0.92, "B2GP-PLYP-D3(BJ)": 0.82, "CCSD(T)": 0.85}, {"member": "e⁻ + SbHCl → SbH + Cl⁻ (X = Cl)", "ωB97M-V": -0.43, "PBE0-D3(BJ)": -0.35, "r²SCAN-D4": -0.4, "B2GP-PLYP-D3(BJ)": -0.42, "CCSD(T)": -0.47}, {"member": "e⁻ + SbHBr → SbH + Br⁻ (X = Br)", "ωB97M-V": -0.66, "PBE0-D3(BJ)": -0.57, "r²SCAN-D4": -0.63, "B2GP-PLYP-D3(BJ)": -0.62, "CCSD(T)": -0.73}], "agreement": {"margin": 0.05, "all methods": {"on_each_member's_sign": {"agree": 5, "disagree": 0}, "on_each_pair's_order": {"agree": 10, "disagree": 0}}, "PBE0-D3(BJ) against ωB97M-V": {"on_each_member's_sign": {"agree": 5, "disagree": 0}, "on_each_pair's_order": {"agree": 10, "disagree": 0}, "mean_difference": 0.078, "mean_absolute_difference_as_percent_of_the_mean_size": 6.5, "mean_absolute_difference_in_changes_between_members_as_percent_of_their_mean_size": 2.8}, "r²SCAN-D4 against ωB97M-V": {"on_each_member's_sign": {"agree": 5, "disagree": 0}, "on_each_pair's_order": {"agree": 10, "disagree": 0}, "mean_difference": 0.032, "mean_absolute_difference_as_percent_of_the_mean_size": 2.7, "mean_absolute_difference_in_changes_between_members_as_percent_of_their_mean_size": 1.5}, "B2GP-PLYP-D3(BJ) against ωB97M-V": {"on_each_member's_sign": {"agree": 5, "disagree": 0}, "on_each_pair's_order": {"agree": 10, "disagree": 0}, "mean_difference": 0.036, "mean_absolute_difference_as_percent_of_the_mean_size": 4.7, "mean_absolute_difference_in_changes_between_members_as_percent_of_their_mean_size": 5.6}, "CCSD(T) against ωB97M-V": {"on_each_member's_sign": {"agree": 5, "disagree": 0}, "on_each_pair's_order": {"agree": 10, "disagree": 0}, "mean_difference": -0.048, "mean_absolute_difference_as_percent_of_the_mean_size": 4.0, "mean_absolute_difference_in_changes_between_members_as_percent_of_their_mean_size": 2.4}}}, {"quantity": "the threshold at 0 K of dissociative ionisation, in eV", "methods_and_checks": ["A threshold is the least energy that an electron has to bring for the parts at rest, with no barrier or resonance calculated, and a negative one means that the step gives out energy. Single points in PySCF, in a triple-zeta basis with diffuse functions (quadruple zeta for CCSD(T)), on ωB97X-D3(BJ) structures, with a shared spin–orbit shift and, unless the value is vertical, zero-point energy. A member may never have been made. Each ion has the lowest form that any start reached. Other isomers weren't searched for, and may lie lower. The check that follows covers only the members that are marked as within it. On 16 measured thresholds of dissociative ionisation (of halomethanes, three hydrides and three carbonyls), ωB97M-V is off by a mean of 0.25 eV (2.1%), which passes the limit of 3% that was set beforehand, as do its trends."], "members": [{"member": "e⁻ + SbH2 → SbH⁺ + H + 2 e⁻ (X = H)", "ωB97M-V": 11.21, "PBE0-D3(BJ)": 11.27, "r²SCAN-D4": 11.44, "B2GP-PLYP-D3(BJ)": 11.12, "CCSD(T)": 11.2}, {"member": "e⁻ + SbHMe → SbH⁺ + CH3 + 2 e⁻ (X = Me)", "ωB97M-V": 10.81, "PBE0-D3(BJ)": 10.92, "r²SCAN-D4": 10.89, "B2GP-PLYP-D3(BJ)": 10.73, "CCSD(T)": 10.77}, {"member": "e⁻ + SbHF → SbH⁺ + F + 2 e⁻ (X = F)", "ωB97M-V": 12.79, "PBE0-D3(BJ)": 12.81, "r²SCAN-D4": 13.06, "B2GP-PLYP-D3(BJ)": 12.76, "CCSD(T)": 12.82}, {"member": "e⁻ + SbHCl → SbH⁺ + Cl + 2 e⁻ (X = Cl)", "ωB97M-V": 11.74, "PBE0-D3(BJ)": 11.88, "r²SCAN-D4": 12.02, "B2GP-PLYP-D3(BJ)": 11.67, "CCSD(T)": 11.68}, {"member": "e⁻ + SbHBr → SbH⁺ + Br + 2 e⁻ (X = Br)", "ωB97M-V": 11.14, "PBE0-D3(BJ)": 11.4, "r²SCAN-D4": 11.55, "B2GP-PLYP-D3(BJ)": 11.2, "CCSD(T)": 11.15}], "agreement": {"margin": 0.05, "all methods": {"on_each_member's_sign": {"agree": 5, "disagree": 0}, "on_each_pair's_order": {"agree": 9, "disagree": 1}}, "PBE0-D3(BJ) against ωB97M-V": {"on_each_member's_sign": {"agree": 5, "disagree": 0}, "on_each_pair's_order": {"agree": 9, "disagree": 1}, "mean_difference": 0.118, "mean_absolute_difference_as_percent_of_the_mean_size": 1.0, "mean_absolute_difference_in_changes_between_members_as_percent_of_their_mean_size": 12.3}, "r²SCAN-D4 against ωB97M-V": {"on_each_member's_sign": {"agree": 5, "disagree": 0}, "on_each_pair's_order": {"agree": 9, "disagree": 1}, "mean_difference": 0.254, "mean_absolute_difference_as_percent_of_the_mean_size": 2.2, "mean_absolute_difference_in_changes_between_members_as_percent_of_their_mean_size": 15.6}, "B2GP-PLYP-D3(BJ) against ωB97M-V": {"on_each_member's_sign": {"agree": 5, "disagree": 0}, "on_each_pair's_order": {"agree": 9, "disagree": 1}, "mean_difference": -0.042, "mean_absolute_difference_as_percent_of_the_mean_size": 0.6, "mean_absolute_difference_in_changes_between_members_as_percent_of_their_mean_size": 7.7}, "CCSD(T) against ωB97M-V": {"on_each_member's_sign": {"agree": 5, "disagree": 0}, "on_each_pair's_order": {"agree": 9, "disagree": 0, "too_close_to_tell": 1}, "mean_difference": -0.014, "mean_absolute_difference_as_percent_of_the_mean_size": 0.3, "mean_absolute_difference_in_changes_between_members_as_percent_of_their_mean_size": 5.0}}}, {"quantity": "the threshold at 0 K of dissociative attachment, with the electron on what remains, in eV", "methods_and_checks": ["A threshold is the least energy that an electron has to bring for the parts at rest, with no barrier or resonance calculated, and a negative one means that the step gives out energy. Single points in PySCF, in a triple-zeta basis with diffuse functions (quadruple zeta for CCSD(T)), on ωB97X-D3(BJ) structures, with a shared spin–orbit shift and, unless the value is vertical, zero-point energy. A member may never have been made. Each ion has the lowest form that any start reached. Other isomers weren't searched for, and may lie lower. Thresholds of attachment aren't checked against measurements."], "members": [{"member": "e⁻ + SbH2 → SbH⁻ + H (X = H)", "ωB97M-V": 1.37, "PBE0-D3(BJ)": 1.32, "r²SCAN-D4": 1.37, "B2GP-PLYP-D3(BJ)": 1.36, "CCSD(T)": 1.35}, {"member": "e⁻ + SbHMe → SbH⁻ + CH3 (X = Me)", "ωB97M-V": 0.97, "PBE0-D3(BJ)": 0.97, "r²SCAN-D4": 0.82, "B2GP-PLYP-D3(BJ)": 0.98, "CCSD(T)": 0.92}, {"member": "e⁻ + SbHF → SbH⁻ + F (X = F)", "ωB97M-V": 2.95, "PBE0-D3(BJ)": 2.86, "r²SCAN-D4": 2.98, "B2GP-PLYP-D3(BJ)": 3.01, "CCSD(T)": 2.97}, {"member": "e⁻ + SbHCl → SbH⁻ + Cl (X = Cl)", "ωB97M-V": 1.9, "PBE0-D3(BJ)": 1.93, "r²SCAN-D4": 1.95, "B2GP-PLYP-D3(BJ)": 1.92, "CCSD(T)": 1.83}, {"member": "e⁻ + SbHBr → SbH⁻ + Br (X = Br)", "ωB97M-V": 1.31, "PBE0-D3(BJ)": 1.45, "r²SCAN-D4": 1.47, "B2GP-PLYP-D3(BJ)": 1.44, "CCSD(T)": 1.31}], "agreement": {"margin": 0.05, "all methods": {"on_each_member's_sign": {"agree": 5, "disagree": 0}, "on_each_pair's_order": {"agree": 9, "disagree": 1}}, "PBE0-D3(BJ) against ωB97M-V": {"on_each_member's_sign": {"agree": 5, "disagree": 0}, "on_each_pair's_order": {"agree": 9, "disagree": 1}, "mean_difference": 0.006, "mean_absolute_difference_as_percent_of_the_mean_size": 3.6, "mean_absolute_difference_in_changes_between_members_as_percent_of_their_mean_size": 11.9}, "r²SCAN-D4 against ωB97M-V": {"on_each_member's_sign": {"agree": 5, "disagree": 0}, "on_each_pair's_order": {"agree": 9, "disagree": 1}, "mean_difference": 0.018, "mean_absolute_difference_as_percent_of_the_mean_size": 4.6, "mean_absolute_difference_in_changes_between_members_as_percent_of_their_mean_size": 14.7}, "B2GP-PLYP-D3(BJ) against ωB97M-V": {"on_each_member's_sign": {"agree": 5, "disagree": 0}, "on_each_pair's_order": {"agree": 9, "disagree": 1}, "mean_difference": 0.042, "mean_absolute_difference_as_percent_of_the_mean_size": 2.7, "mean_absolute_difference_in_changes_between_members_as_percent_of_their_mean_size": 7.3}, "CCSD(T) against ωB97M-V": {"on_each_member's_sign": {"agree": 5, "disagree": 0}, "on_each_pair's_order": {"agree": 9, "disagree": 0, "too_close_to_tell": 1}, "mean_difference": -0.024, "mean_absolute_difference_as_percent_of_the_mean_size": 1.9, "mean_absolute_difference_in_changes_between_members_as_percent_of_their_mean_size": 5.1}}}]}